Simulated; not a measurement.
{"formula": "KVBrCl4", "space_group": "C2/m", "property": "effective masses", "method": {"name": "r²SCAN+U+rVV10 without spin–orbit coupling or phonons, as the bare bands' conductivity masses, averaged over each edge's carriers at 300 K", "program": "The DFT code and BoltzTraP2 26.3.1"}, "notes": ["A carrier's mass is the harmonic mean over directions.", "The distance to the next band is the least at one k-point, among the states within 0.1 eV of the edge.", "A density-of-states mass is that of one band with both spins which would hold as many carriers.", "The moments are held in their order, which a real crystal may have lost at 300 K. Another order, even of nearly the same energy, can halve or double a heavy mass.", "These masses can depend strongly on the U, and with the same U two codes differed by a quarter in one of our tests. Real carriers in such a crystal may hop as small polarons, which are left out.", "Coordinates of k are in the reciprocal axes of the conventional cell.", "The remaining notes are on the crystal's structure and ground state.", "In our tests on five chlorides and bromides, the gap in r²SCAN with a U was up to 1.5 eV too narrow.", "r²SCAN+U+rVV10 can choose the wrong magnetic order, or give one to a crystal that really has none.", "A U can give moments to a compound with one d electron that really has none, as it does the metal SrVO₃, and VO₂, whose ions really pair."], "caution": "Some of these results are doubtful; see the notes after them.", "values": {"electron_mass_mₑ": 7.2, "electron_masses_by_direction_mₑ": {"at 10° from the normal to the ab plane": 5.3, "along b": 8.2, "at 10° from a": 9.4}, "electron_density_of_states_mass_mₑ": 4.0, "effective_density_of_conduction_states_at_300_K_per_cm3": 2e+20, "conduction_bottom_at": "near k = (0.78, 0, −0.33)", "distance_to_the_next_conduction_band_of_its_spin_eV": 0.11, "distance_to_the_conduction_bottom_of_the_other_spin_eV": 0.8, "hole_mass_mₑ": 4.7, "hole_masses_by_direction_mₑ": {"along b": 2.4, "at 3° from [10−1]": 5.4, "at 15° from [101]": 27}, "hole_density_of_states_mass_mₑ": 4.3, "effective_density_of_valence_states_at_300_K_per_cm3": 2.2e+20, "valence_top_at": "near k = (0.78, 0, −0.33)", "distance_to_the_next_valence_band_of_its_spin_eV": 0.04, "distance_to_the_valence_top_of_the_other_spin_eV": 0.41}, "structure": {"cell": {"a": 12.837, "b": 7.088, "c": 9.495, "beta": 115.11}, "sites": [["K", "4i", 0.1363, 0, 0.3103], ["V", "4i", 0.2242, 0, 0.8073], ["Br", "4i", 0.3491, 0, 0.6602], ["Cl", "4i", 0.1133, 0, 0.9474], ["Cl", "4i", 0.3775, 0, 0.0186], ["Cl", "8j", 0.1345, 0.252, 0.6762]], "relaxed_in": "r²SCAN+U+rVV10 (U = 1 eV on V)", "starting_structure": "a calculated one from the Alexandria database"}, "ground_state": {"method": "r²SCAN+U+rVV10", "program": "dft", "energy_above_hull_meV_per_atom": 85, "magnetic_order": "ferromagnetic", "kind_of_order_is_decided_in_this_method": false}, "notes_on_the_results": {"notes": ["The gap of these bands, 1.06 eV, is well under HSE06's, 2.34, but HSE06 can overstate the gaps of such compounds, so either may be the nearer.", "The remaining notes are on the crystal's structure and ground state.", "The crystal's relaxation moved far from the starting structure.", "The magnetic order is undecided, since the lowest states are too close to rank with confidence.", "The gap depends on the order: in r²SCAN+U+rVV10 and on the same k-points, another state, with opposed spins and no net moment, has a gap that is 0.08 eV wider."], "on_the_method": {"known_error": "We have no test on magnets or on bands as narrow as its electrons' and holes', whose masses depend strongly on the functional and the U, and whose real carriers often hop as small polarons."}}, "run_times": {"this_property": ["r²SCAN+U+rVV10 single point with band energies, 6 runs (14 atoms, 120 k-points, spin-polarised): from 15 s (bands at 1 k-point) to 1.8 min (bands at 279 k-points) on 16 vCPUs (Intel Xeon), summing to 6.0 min.", "BoltzTraP2, band interpolation and Boltzmann transport (14 atoms, 8 bands, 393 irreducible k-points): 4 s on 4 vCPUs (AMD EPYC).", "Together these used 96 vCPU-minutes."]}}